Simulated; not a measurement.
{"series": "HCl splitting across the bonds of phosphosilicate glass with one P to eight Si", "what_changes": "the bond", "about": "These values are gathered from the members' own records, and the series may have further members that aren't given here. A pair of members is compared in the methods that have both. The methods disagree on it if two put it in opposite orders, each by more than any stated margin, and it's otherwise too close to tell if one is within that margin. Signs are counted likewise. A percentage is null where the mean size is within the margin. Agreement between methods doesn't show that they're right.", "quantities": [{"quantity": "the lowest top over the free gas, in eV", "methods_and_checks": ["Plane-wave PAW DFT in VASP 6.6.1, at Γ, in periodic amorphous cells with no surface, which a learned potential quenched or annealed and DFT relaxed. The learned potential PET-MAD searched the bonds, and r²SCAN+rVV10 repeated a few. The other methods are single points at its structures. A molecule H–Y splits across a bond M–X, to give M–Y and X–H. It reacts, with no second one to help it, and energies have no zero-point term. A top is a path's highest saddle, and its barrier counts from the lowest minimum found before it, inside the film. A lowest value is among the few bonds that DFT repeated, and a typical one is a mean over about three near the potential's median. Energies over the free gas include the strain of making room in a cell of fixed volume, which a surface would spare, and which can outweigh the bonds' own energies in a dense film or for a large molecule. At a metal, Y usually ends among several cations, of which M is only one and needn't be the nearest, so a film's different bonds can give much the same products. In a silicate X may have no second Si, so that the reaction there cuts no bridge between two Si. These reactions missed our thin check against measurements: the lowest energies of reaction were about 1.1 eV (530%) too low, the measured ones lay between our lowest and typical ones, and one of three orders was wrong. In small molecules all four functionals put such tops about 0.2 eV (15%) under CCSD(T)'s, so their agreement doesn't bound the error. A typical value is also unsure by about 0.2 eV (11 to 27%), from the choice of bonds. In films with a metal, a harder search moved values by up to 0.4 eV (about half their size), and a large molecule's typical ones by far more."], "members": [{"member": "P=O", "note": "M and X stay bonded.", "r²SCAN+rVV10": 0.71, "r²SCAN": 1.04, "rev-vdW-DF2": 0.69, "PBE0-D3(BJ)": 0.83}, {"member": "P–O", "note": "The path's stretches weren't all joined by saddles' own descents, so it may have a further hump.", "r²SCAN+rVV10": 1.19, "r²SCAN": 1.52, "rev-vdW-DF2": 1.21, "PBE0-D3(BJ)": 1.3}, {"member": "Si–O", "r²SCAN+rVV10": 0.58, "r²SCAN": 0.85, "rev-vdW-DF2": 0.62, "PBE0-D3(BJ)": 0.64}], "agreement": {"margin": 0.1, "all methods": {"on_each_member's_sign": {"agree": 3, "disagree": 0}, "on_each_pair's_order": {"agree": 2, "disagree": 0, "too_close_to_tell": 1}}, "r²SCAN against r²SCAN+rVV10": {"on_each_member's_sign": {"agree": 3, "disagree": 0}, "on_each_pair's_order": {"agree": 3, "disagree": 0}, "mean_difference": 0.31, "mean_absolute_difference_as_percent_of_the_mean_size": 37.5, "mean_absolute_difference_in_changes_between_members_as_percent_of_their_mean_size": 9.8}, "rev-vdW-DF2 against r²SCAN+rVV10": {"on_each_member's_sign": {"agree": 3, "disagree": 0}, "on_each_pair's_order": {"agree": 2, "disagree": 0, "too_close_to_tell": 1}, "mean_difference": 0.0133, "mean_absolute_difference_as_percent_of_the_mean_size": 3.2, "mean_absolute_difference_in_changes_between_members_as_percent_of_their_mean_size": 9.8}, "PBE0-D3(BJ) against r²SCAN+rVV10": {"on_each_member's_sign": {"agree": 3, "disagree": 0}, "on_each_pair's_order": {"agree": 3, "disagree": 0}, "mean_difference": 0.0967, "mean_absolute_difference_as_percent_of_the_mean_size": 11.7, "mean_absolute_difference_in_changes_between_members_as_percent_of_their_mean_size": 9.8}}}, {"quantity": "the barrier at the bond with the lowest top, in eV", "methods_and_checks": ["Plane-wave PAW DFT in VASP 6.6.1, at Γ, in periodic amorphous cells with no surface, which a learned potential quenched or annealed and DFT relaxed. The learned potential PET-MAD searched the bonds, and r²SCAN+rVV10 repeated a few. The other methods are single points at its structures. A molecule H–Y splits across a bond M–X, to give M–Y and X–H. It reacts, with no second one to help it, and energies have no zero-point term. A top is a path's highest saddle, and its barrier counts from the lowest minimum found before it, inside the film. A lowest value is among the few bonds that DFT repeated, and a typical one is a mean over about three near the potential's median. Energies over the free gas include the strain of making room in a cell of fixed volume, which a surface would spare, and which can outweigh the bonds' own energies in a dense film or for a large molecule. At a metal, Y usually ends among several cations, of which M is only one and needn't be the nearest, so a film's different bonds can give much the same products. In a silicate X may have no second Si, so that the reaction there cuts no bridge between two Si. These reactions missed our thin check against measurements: the lowest energies of reaction were about 1.1 eV (530%) too low, the measured ones lay between our lowest and typical ones, and one of three orders was wrong. In small molecules all four functionals put such tops about 0.2 eV (15%) under CCSD(T)'s, so their agreement doesn't bound the error. A typical value is also unsure by about 0.2 eV (11 to 27%), from the choice of bonds. In films with a metal, a harder search moved values by up to 0.4 eV (about half their size), and a large molecule's typical ones by far more."], "members": [{"member": "P=O", "note": "M and X stay bonded.", "r²SCAN+rVV10": 1.1, "r²SCAN": 1.13, "rev-vdW-DF2": 0.94, "PBE0-D3(BJ)": 1.15}, {"member": "P–O", "note": "The path's stretches weren't all joined by saddles' own descents, so it may have a further hump.", "r²SCAN+rVV10": 1.52, "r²SCAN": 1.55, "rev-vdW-DF2": 1.38, "PBE0-D3(BJ)": 1.55}, {"member": "Si–O", "r²SCAN+rVV10": 0.95, "r²SCAN": 0.96, "rev-vdW-DF2": 0.92, "PBE0-D3(BJ)": 1.0}], "agreement": {"margin": 0.1, "all methods": {"on_each_member's_sign": {"agree": 3, "disagree": 0}, "on_each_pair's_order": {"agree": 2, "disagree": 0, "too_close_to_tell": 1}}, "r²SCAN against r²SCAN+rVV10": {"on_each_member's_sign": {"agree": 3, "disagree": 0}, "on_each_pair's_order": {"agree": 3, "disagree": 0}, "mean_difference": 0.0233, "mean_absolute_difference_as_percent_of_the_mean_size": 2.0, "mean_absolute_difference_in_changes_between_members_as_percent_of_their_mean_size": 3.5}, "rev-vdW-DF2 against r²SCAN+rVV10": {"on_each_member's_sign": {"agree": 3, "disagree": 0}, "on_each_pair's_order": {"agree": 2, "disagree": 0, "too_close_to_tell": 1}, "mean_difference": -0.11, "mean_absolute_difference_as_percent_of_the_mean_size": 9.2, "mean_absolute_difference_in_changes_between_members_as_percent_of_their_mean_size": 22.8}, "PBE0-D3(BJ) against r²SCAN+rVV10": {"on_each_member's_sign": {"agree": 3, "disagree": 0}, "on_each_pair's_order": {"agree": 3, "disagree": 0}, "mean_difference": 0.0433, "mean_absolute_difference_as_percent_of_the_mean_size": 3.6, "mean_absolute_difference_in_changes_between_members_as_percent_of_their_mean_size": 3.5}}}, {"quantity": "the lowest energy of reaction, in eV", "methods_and_checks": ["Plane-wave PAW DFT in VASP 6.6.1, at Γ, in periodic amorphous cells with no surface, which a learned potential quenched or annealed and DFT relaxed. The learned potential PET-MAD searched the bonds, and r²SCAN+rVV10 repeated a few. The other methods are single points at its structures. A molecule H–Y splits across a bond M–X, to give M–Y and X–H. It reacts, with no second one to help it, and energies have no zero-point term. A top is a path's highest saddle, and its barrier counts from the lowest minimum found before it, inside the film. A lowest value is among the few bonds that DFT repeated, and a typical one is a mean over about three near the potential's median. Energies over the free gas include the strain of making room in a cell of fixed volume, which a surface would spare, and which can outweigh the bonds' own energies in a dense film or for a large molecule. At a metal, Y usually ends among several cations, of which M is only one and needn't be the nearest, so a film's different bonds can give much the same products. In a silicate X may have no second Si, so that the reaction there cuts no bridge between two Si. These reactions missed our thin check against measurements: the lowest energies of reaction were about 1.1 eV (530%) too low, the measured ones lay between our lowest and typical ones, and one of three orders was wrong. In small molecules all four functionals put such tops about 0.2 eV (15%) under CCSD(T)'s, so their agreement doesn't bound the error. A typical value is also unsure by about 0.2 eV (11 to 27%), from the choice of bonds. In films with a metal, a harder search moved values by up to 0.4 eV (about half their size), and a large molecule's typical ones by far more."], "members": [{"member": "P=O", "note": "M and X stay bonded.", "r²SCAN+rVV10": 0.47, "r²SCAN": 0.77, "rev-vdW-DF2": 0.5, "PBE0-D3(BJ)": 0.49}, {"member": "P–O", "r²SCAN+rVV10": -0.24, "r²SCAN": 0.01, "rev-vdW-DF2": -0.22, "PBE0-D3(BJ)": -0.22}, {"member": "Si–O", "r²SCAN+rVV10": -0.27, "r²SCAN": -0.02, "rev-vdW-DF2": -0.18, "PBE0-D3(BJ)": -0.26}], "agreement": {"margin": 0.1, "all methods": {"on_each_member's_sign": {"agree": 1, "disagree": 0, "too_close_to_tell": 2}, "on_each_pair's_order": {"agree": 2, "disagree": 0, "too_close_to_tell": 1}}, "r²SCAN against r²SCAN+rVV10": {"on_each_member's_sign": {"agree": 1, "disagree": 0, "too_close_to_tell": 2}, "on_each_pair's_order": {"agree": 2, "disagree": 0, "too_close_to_tell": 1}, "mean_difference": 0.267, "mean_absolute_difference_as_percent_of_the_mean_size": 81.6, "mean_absolute_difference_in_changes_between_members_as_percent_of_their_mean_size": 6.8}, "rev-vdW-DF2 against r²SCAN+rVV10": {"on_each_member's_sign": {"agree": 3, "disagree": 0}, "on_each_pair's_order": {"agree": 2, "disagree": 0, "too_close_to_tell": 1}, "mean_difference": 0.0467, "mean_absolute_difference_as_percent_of_the_mean_size": 14.3, "mean_absolute_difference_in_changes_between_members_as_percent_of_their_mean_size": 9.5}, "PBE0-D3(BJ) against r²SCAN+rVV10": {"on_each_member's_sign": {"agree": 3, "disagree": 0}, "on_each_pair's_order": {"agree": 2, "disagree": 0, "too_close_to_tell": 1}, "mean_difference": 0.0167, "mean_absolute_difference_as_percent_of_the_mean_size": 5.1, "mean_absolute_difference_in_changes_between_members_as_percent_of_their_mean_size": 1.4}}}, {"quantity": "a typical top over the free gas, in eV", "methods_and_checks": ["Plane-wave PAW DFT in VASP 6.6.1, at Γ, in periodic amorphous cells with no surface, which a learned potential quenched or annealed and DFT relaxed. The learned potential PET-MAD searched the bonds, and r²SCAN+rVV10 repeated a few. The other methods are single points at its structures. A molecule H–Y splits across a bond M–X, to give M–Y and X–H. It reacts, with no second one to help it, and energies have no zero-point term. A top is a path's highest saddle, and its barrier counts from the lowest minimum found before it, inside the film. A lowest value is among the few bonds that DFT repeated, and a typical one is a mean over about three near the potential's median. Energies over the free gas include the strain of making room in a cell of fixed volume, which a surface would spare, and which can outweigh the bonds' own energies in a dense film or for a large molecule. At a metal, Y usually ends among several cations, of which M is only one and needn't be the nearest, so a film's different bonds can give much the same products. In a silicate X may have no second Si, so that the reaction there cuts no bridge between two Si. These reactions missed our thin check against measurements: the lowest energies of reaction were about 1.1 eV (530%) too low, the measured ones lay between our lowest and typical ones, and one of three orders was wrong. In small molecules all four functionals put such tops about 0.2 eV (15%) under CCSD(T)'s, so their agreement doesn't bound the error. A typical value is also unsure by about 0.2 eV (11 to 27%), from the choice of bonds. In films with a metal, a harder search moved values by up to 0.4 eV (about half their size), and a large molecule's typical ones by far more."], "members": [{"member": "P=O", "note": "It's over 3 bonds. M and X stay bonded at 3 of them. A doubt at one of them: The path's own end is only 0.09 eV under its top, so the way on to the products' lowest form may pass higher. A doubt at one of them: The path's stretches weren't all joined by saddles' own descents, so it may have a further hump. A doubt at one of them: The path's stretches weren't all joined by saddles' own descents, so it may have a further hump.", "r²SCAN+rVV10": 0.99, "r²SCAN": 1.28, "rev-vdW-DF2": 1.01, "PBE0-D3(BJ)": 1.03}, {"member": "P–O", "note": "It's over 3 bonds. A doubt at one of them: The path's stretches weren't all joined by saddles' own descents, so it may have a further hump. A doubt at one of them: The path's stretches weren't all joined by saddles' own descents, so it may have a further hump.", "r²SCAN+rVV10": 1.74, "r²SCAN": 2.04, "rev-vdW-DF2": 1.71, "PBE0-D3(BJ)": 1.81}, {"member": "Si–O", "note": "It's over 3 bonds. A doubt at one of them: The path's own end is only 0.07 eV under its top, so the way on to the products' lowest form may pass higher.", "r²SCAN+rVV10": 1.72, "r²SCAN": 2.03, "rev-vdW-DF2": 1.69, "PBE0-D3(BJ)": 1.79}], "agreement": {"margin": 0.1, "all methods": {"on_each_member's_sign": {"agree": 3, "disagree": 0}, "on_each_pair's_order": {"agree": 2, "disagree": 0, "too_close_to_tell": 1}}, "r²SCAN against r²SCAN+rVV10": {"on_each_member's_sign": {"agree": 3, "disagree": 0}, "on_each_pair's_order": {"agree": 2, "disagree": 0, "too_close_to_tell": 1}, "mean_difference": 0.3, "mean_absolute_difference_as_percent_of_the_mean_size": 20.2, "mean_absolute_difference_in_changes_between_members_as_percent_of_their_mean_size": 2.7}, "rev-vdW-DF2 against r²SCAN+rVV10": {"on_each_member's_sign": {"agree": 3, "disagree": 0}, "on_each_pair's_order": {"agree": 2, "disagree": 0, "too_close_to_tell": 1}, "mean_difference": -0.0133, "mean_absolute_difference_as_percent_of_the_mean_size": 1.8, "mean_absolute_difference_in_changes_between_members_as_percent_of_their_mean_size": 6.7}, "PBE0-D3(BJ) against r²SCAN+rVV10": {"on_each_member's_sign": {"agree": 3, "disagree": 0}, "on_each_pair's_order": {"agree": 2, "disagree": 0, "too_close_to_tell": 1}, "mean_difference": 0.06, "mean_absolute_difference_as_percent_of_the_mean_size": 4.0, "mean_absolute_difference_in_changes_between_members_as_percent_of_their_mean_size": 4.0}}}, {"quantity": "a typical barrier, in eV", "methods_and_checks": ["Plane-wave PAW DFT in VASP 6.6.1, at Γ, in periodic amorphous cells with no surface, which a learned potential quenched or annealed and DFT relaxed. The learned potential PET-MAD searched the bonds, and r²SCAN+rVV10 repeated a few. The other methods are single points at its structures. A molecule H–Y splits across a bond M–X, to give M–Y and X–H. It reacts, with no second one to help it, and energies have no zero-point term. A top is a path's highest saddle, and its barrier counts from the lowest minimum found before it, inside the film. A lowest value is among the few bonds that DFT repeated, and a typical one is a mean over about three near the potential's median. Energies over the free gas include the strain of making room in a cell of fixed volume, which a surface would spare, and which can outweigh the bonds' own energies in a dense film or for a large molecule. At a metal, Y usually ends among several cations, of which M is only one and needn't be the nearest, so a film's different bonds can give much the same products. In a silicate X may have no second Si, so that the reaction there cuts no bridge between two Si. These reactions missed our thin check against measurements: the lowest energies of reaction were about 1.1 eV (530%) too low, the measured ones lay between our lowest and typical ones, and one of three orders was wrong. In small molecules all four functionals put such tops about 0.2 eV (15%) under CCSD(T)'s, so their agreement doesn't bound the error. A typical value is also unsure by about 0.2 eV (11 to 27%), from the choice of bonds. In films with a metal, a harder search moved values by up to 0.4 eV (about half their size), and a large molecule's typical ones by far more."], "members": [{"member": "P=O", "note": "It's over 3 bonds. M and X stay bonded at 3 of them. A doubt at one of them: The path's own end is only 0.09 eV under its top, so the way on to the products' lowest form may pass higher. A doubt at one of them: The path's stretches weren't all joined by saddles' own descents, so it may have a further hump. A doubt at one of them: The path's stretches weren't all joined by saddles' own descents, so it may have a further hump.", "r²SCAN+rVV10": 1.12, "r²SCAN": 1.11, "rev-vdW-DF2": 1.02, "PBE0-D3(BJ)": 1.08}, {"member": "P–O", "note": "It's over 3 bonds. A doubt at one of them: The path's stretches weren't all joined by saddles' own descents, so it may have a further hump. A doubt at one of them: The path's stretches weren't all joined by saddles' own descents, so it may have a further hump.", "r²SCAN+rVV10": 2.1, "r²SCAN": 2.12, "rev-vdW-DF2": 1.95, "PBE0-D3(BJ)": 2.12}, {"member": "Si–O", "note": "It's over 3 bonds. A doubt at one of them: The path's own end is only 0.07 eV under its top, so the way on to the products' lowest form may pass higher.", "r²SCAN+rVV10": 1.97, "r²SCAN": 1.98, "rev-vdW-DF2": 1.83, "PBE0-D3(BJ)": 2.0}], "agreement": {"margin": 0.1, "all methods": {"on_each_member's_sign": {"agree": 3, "disagree": 0}, "on_each_pair's_order": {"agree": 3, "disagree": 0}}, "r²SCAN against r²SCAN+rVV10": {"on_each_member's_sign": {"agree": 3, "disagree": 0}, "on_each_pair's_order": {"agree": 3, "disagree": 0}, "mean_difference": 0.00667, "mean_absolute_difference_as_percent_of_the_mean_size": 0.8, "mean_absolute_difference_in_changes_between_members_as_percent_of_their_mean_size": 3.1}, "rev-vdW-DF2 against r²SCAN+rVV10": {"on_each_member's_sign": {"agree": 3, "disagree": 0}, "on_each_pair's_order": {"agree": 3, "disagree": 0}, "mean_difference": -0.13, "mean_absolute_difference_as_percent_of_the_mean_size": 7.5, "mean_absolute_difference_in_changes_between_members_as_percent_of_their_mean_size": 5.1}, "PBE0-D3(BJ) against r²SCAN+rVV10": {"on_each_member's_sign": {"agree": 3, "disagree": 0}, "on_each_pair's_order": {"agree": 3, "disagree": 0}, "mean_difference": 0.00333, "mean_absolute_difference_as_percent_of_the_mean_size": 1.7, "mean_absolute_difference_in_changes_between_members_as_percent_of_their_mean_size": 7.1}}}, {"quantity": "a typical energy of reaction, in eV", "methods_and_checks": ["Plane-wave PAW DFT in VASP 6.6.1, at Γ, in periodic amorphous cells with no surface, which a learned potential quenched or annealed and DFT relaxed. The learned potential PET-MAD searched the bonds, and r²SCAN+rVV10 repeated a few. The other methods are single points at its structures. A molecule H–Y splits across a bond M–X, to give M–Y and X–H. It reacts, with no second one to help it, and energies have no zero-point term. A top is a path's highest saddle, and its barrier counts from the lowest minimum found before it, inside the film. A lowest value is among the few bonds that DFT repeated, and a typical one is a mean over about three near the potential's median. Energies over the free gas include the strain of making room in a cell of fixed volume, which a surface would spare, and which can outweigh the bonds' own energies in a dense film or for a large molecule. At a metal, Y usually ends among several cations, of which M is only one and needn't be the nearest, so a film's different bonds can give much the same products. In a silicate X may have no second Si, so that the reaction there cuts no bridge between two Si. These reactions missed our thin check against measurements: the lowest energies of reaction were about 1.1 eV (530%) too low, the measured ones lay between our lowest and typical ones, and one of three orders was wrong. In small molecules all four functionals put such tops about 0.2 eV (15%) under CCSD(T)'s, so their agreement doesn't bound the error. A typical value is also unsure by about 0.2 eV (11 to 27%), from the choice of bonds. In films with a metal, a harder search moved values by up to 0.4 eV (about half their size), and a large molecule's typical ones by far more."], "members": [{"member": "P=O", "note": "It's over 3 bonds. M and X stay bonded at 3 of them.", "r²SCAN+rVV10": 0.81, "r²SCAN": 1.11, "rev-vdW-DF2": 0.82, "PBE0-D3(BJ)": 0.86}, {"member": "P–O", "note": "It's over 3 bonds.", "r²SCAN+rVV10": 0.48, "r²SCAN": 0.77, "rev-vdW-DF2": 0.53, "PBE0-D3(BJ)": 0.52}, {"member": "Si–O", "note": "It's over 3 bonds.", "r²SCAN+rVV10": 0.7, "r²SCAN": 1.0, "rev-vdW-DF2": 0.82, "PBE0-D3(BJ)": 0.72}], "agreement": {"margin": 0.1, "all methods": {"on_each_member's_sign": {"agree": 3, "disagree": 0}, "on_each_pair's_order": {"agree": 2, "disagree": 0, "too_close_to_tell": 1}}, "r²SCAN against r²SCAN+rVV10": {"on_each_member's_sign": {"agree": 3, "disagree": 0}, "on_each_pair's_order": {"agree": 3, "disagree": 0}, "mean_difference": 0.297, "mean_absolute_difference_as_percent_of_the_mean_size": 44.7, "mean_absolute_difference_in_changes_between_members_as_percent_of_their_mean_size": 3.0}, "rev-vdW-DF2 against r²SCAN+rVV10": {"on_each_member's_sign": {"agree": 3, "disagree": 0}, "on_each_pair's_order": {"agree": 2, "disagree": 0, "too_close_to_tell": 1}, "mean_difference": 0.06, "mean_absolute_difference_as_percent_of_the_mean_size": 9.0, "mean_absolute_difference_in_changes_between_members_as_percent_of_their_mean_size": 33.3}, "PBE0-D3(BJ) against r²SCAN+rVV10": {"on_each_member's_sign": {"agree": 3, "disagree": 0}, "on_each_pair's_order": {"agree": 3, "disagree": 0}, "mean_difference": 0.0367, "mean_absolute_difference_as_percent_of_the_mean_size": 5.5, "mean_absolute_difference_in_changes_between_members_as_percent_of_their_mean_size": 9.1}}}]}